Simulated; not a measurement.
{"formula": "Hg2CdTeSe2", "space_group": "Cmc2_1", "property": "surface energy and work function", "of": {"face": "(1 1 0)", "termination": "HgTeSe, with Cd at 0.13 Å beneath it as cut"}, "method": {"name": "r²SCAN+rVV10 on a slab", "program": "dft", "known_error": "In our r²SCAN tests, work functions were 0.2 eV too low on average and up to 0.7 (37 faces of 16 crystals), and five elements' mean surface energies within 21% of measurement; compounds' are untested."}, "notes": ["The surface stress is rough: in our test on one face of a metal, it went from 0.8 to 1.9 N/m with the mesh and the thickness.", "The cut breaks 3.6 Cd–Te (2.82 Å) and 3.6 Hg–Se (2.68 Å) bonds per nm², for the two new faces together.", "The slab is bare and stoichiometric. A learned potential (PET-OMat) chose its cut and starting positions, from which r²SCAN+rVV10 relaxed it. A reconstruction may have been missed, and no other thickness was tried.", "The values leave out spin–orbit coupling."], "caution": "Some of these results are doubtful; see the notes after them.", "values": {"surface_energy_J_per_m2": 0.3, "work_function_eV": null, "tensile_surface_stress_averaged_over_directions_N_per_m": 0.5, "outer_atoms_move_out_from_slab_middle_A": {"Se": 0.15, "Hg": -0.59, "Te": 0.29}}, "structure": {"cell": {"a": 13.253, "b": 7.657, "c": 7.261}, "sites": [["Hg", "8b", 0.1714, 0.1624, 0], ["Cd", "4a", 0, 0.3137, 0.4726], ["Te", "4a", 0, 0.3329, 0.861], ["Se", "8b", 0.1694, 0.1632, 0.3675]], "relaxed_in": "r²SCAN+rVV10", "starting_structure": "a calculated one from the Alexandria database", "slab": {"atoms": 24, "thickness_A": 13.3, "surface_cell": {"a": 7.26, "b": 7.65, "gamma": 90.0}}}, "ground_state": {"method": "r²SCAN+rVV10", "program": "dft", "energy_above_hull_meV_per_atom": 43, "magnetic_order": "none"}, "notes_on_the_results": {"notes": ["The crystal has next to no gap, but the slab has one of 0.93 eV, and its Fermi level is taken at the middle of that. So its levels are unreliable, and aren't given as values.", "The atoms of so soft a crystal can stay where the learned potential left them, with forces under the limit, so the outer atoms' moves are unsure.", "The remaining notes are on the crystal's structure and ground state.", "The ground state's bands, in r²SCAN+rVV10, touch or overlap only slightly, and that functional can close a real gap."]}, "run_times": {"this_property": ["The learned potential PET-OMat, first guess at the structure, which DFT may not use (12 atoms): 10 s on 4 vCPUs (AMD EPYC).", "The learned potential PET-OMat, screening and relaxations of candidate slabs, 3 runs (at most 112 atoms): from 59 s (1 face) to 7.0 min (12 faces) on 16 vCPUs, summing to 9.1 min.", "r²SCAN+rVV10 relaxation in a fixed cell, 3 runs (24 atoms, 25 k-points, cell with vacuum): from 49 s (5 steps) to 2.9 min (11 steps) on 16 vCPUs (AMD EPYC), summing to 4.9 min.", "r²SCAN+rVV10 single point, 6 runs: from 34 s (12 atoms, 576 k-points) to 1.7 min (24 atoms, 64 k-points, cell with vacuum) on 16 vCPUs (AMD EPYC), summing to 6.3 min.", "r²SCAN+rVV10 single point with band energies, 2 runs (24 atoms, 64 k-points, bands at 16 k-points, cell with vacuum): 79 to 89 s each on 16 vCPUs (AMD EPYC).", "Together these used 6.2 vCPU-hours.", "These runs were for 3 cuts of its faces together."]}}